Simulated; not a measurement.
{"formula": "Ga4SnSb2Se", "space_group": "I-42m", "property": "point defect", "of": {"defect": "interstitial H"}, "method": {"name": "r²SCAN+rVV10 supercell at one k-point, searched from several starting structures in PBEsol, corrected for its size, and set against HSE06's band edges", "program": "VASP 6.6.1, with our DFT code for the band edges and the permittivity, and pydefect 0.10.1 for the correction", "known_error": "Hydrogen's levels were 0.07 eV from measured ones on average in eight semiconductors; formation energies were 0.5 eV off for Schottky and Frenkel pairs, nearly all in halides, and a like calculation of neutral oxygen vacancies was 0.8 eV off."}, "notes": ["H₂ is taken as no richer than at 1000 K and 1 bar, and all else is at 0 K.", "The remaining notes are on the crystal's structure and ground state.", "The ground state's two gaps alone don't show whether spin–orbit coupling has inverted the bands.", "With spin–orbit coupling a gap in r²SCAN+rVV10 is usually too narrow, unless the bands are inverted, so it needn't be nearer the real one than the gap without."], "caution": "Some of these results are doubtful; see the notes after them.", "values": {"host_band_gap_eV": 0.67, "stable_charges": [1, -1], "further_charges_may_be_stable": true, "transition_levels": [{"charges": "+1/-1", "above_valence_band_eV": 0.6, "below_conduction_band_eV": 0.07}], "formation_energy_with_fermi_level_at_valence_band_top_eV": {"+1": 1.16, "-1": 2.37}, "formation_energy_with_fermi_level_in_mid_gap_eV": 1.5, "growth_for_these_energies": {"favours_the_defect": "most", "chemical_potentials_from_elements_at_0_K_eV": {"H": -0.71}, "in_equilibrium_with": ["H₂ gas at 1000 K and 1 bar"]}}, "structure": {"cell": {"a": 6.032, "c": 12.081}, "sites": [["Ga", "8i", 0.2473, 0.2473, 0.3778], ["Sn", "2a", 0, 0, 0], ["Sb", "4d", 0, 0.5, 0.25], ["Se", "2b", 0, 0, 0.5]], "relaxed_in": "r²SCAN+rVV10", "starting_structure": "a calculated one from the Alexandria database"}, "ground_state": {"method": "r²SCAN+rVV10", "program": "our DFT code", "energy_above_hull_meV_per_atom": 47, "magnetic_order": "none"}, "notes_on_the_results": {"notes": ["Charges from +1 to −1 were calculated, in a supercell of 48 atoms whose images lie 11.3 Å apart. There, at one mean-value k-point, away from Γ, VASP relaxed 13 defect structures with PBEsol, and then, with r²SCAN+rVV10, the best at each charge that the defect held. A relaxation stops, often at its first step in the second functional, once it is predicted to gain under 4 meV more in the first or 8 meV in the second, and that gain is counted. One that runs out of steps may have up to 50 meV left. The size correction (after Kumagai and Oba) uses a static permittivity of 16.0 to 17.5 by axis, from our DFT code's perturbation theory with r²SCAN. That functional gives this crystal a direct gap of only 0.35 eV, so the permittivity is a rough one, from a coarse k-mesh that avoids the points of high symmetry.", "Aligned by the mean electrostatic potential, HSE06's valence-band top lies 0.12 eV below r²SCAN+rVV10's, and its conduction-band bottom 0.22 eV above r²SCAN+rVV10's, whose gap is 0.34 eV with the supercell's settings. These values leave out spin–orbit coupling, which narrows the ground state's gap by 0.12 eV. Unless it is said below, a deep level stays put while those edges move, so its depth changes by that edge's shift.", "The level (+1/−1) takes more than one electron at once, but there the charge 0 lies 0.06 eV higher by a hydrogen-like estimate, so near that a negative U isn't shown.", "At a charge of +1, it has 1 Ga at 1.65 Å and 1 Sn at 1.79 Å. At a charge of −1, it has 2 Ga at 1.75 to 1.85 Å.", "The level (+1/−1) lies so near the conduction-band bottom that the charge −1 may not be stable. Only its likeliest places were calculated, so a lower one may have been missed. Only the nearest neighbours are listed, so longer bonds may be left out.", "The remaining notes are on the crystal's structure and ground state.", "In r²SCAN+rVV10, a gap as narrow as this crystal's is often half the real one, or less."]}, "run_times": {"this_property": ["Our DFT code, r²SCAN single point, 2 runs (8 atoms): 7 s (75 k-points) and 12 s (200 k-points) on 4 vCPUs (AMD EPYC).", "Our DFT code, r²SCAN single point with band energies, 4 runs (8 atoms, 5×5×5 k-mesh): from 6 s (bands at 4 k-points) to 19 s (bands at 70 k-points) on 4 vCPUs, summing to 44 s.", "Our DFT code, HSE06 single point with band energies (8 atoms, 75 k-points, bands at 2 k-points): 41 s on 16 vCPUs (AMD EPYC).", "Our DFT code, r²SCAN DFPT permittivity and Born charges with their ground state (8 atoms, 75 k-points): 9.6 min on 4 vCPUs (AMD EPYC 9R45).", "Our DFT code, r²SCAN DFPT Γ-point phonons with their ground state (8 atoms, 75 k-points): 12 min on 16 vCPUs (AMD EPYC).", "pydefect, finite-size charge corrections, 13 runs: 2 to 4 s each on 4 vCPUs, summing to 35 s.", "Its runs, timed or not, include those on the perfect crystal, and any on an element, but not those behind its hull of competing phases."]}}